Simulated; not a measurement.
{"material": "amorphous Si₇₀Ca₂₄Al₆ oxynitride with 68% N", "nominal_atomic_percent": {"Al": 2.62, "Ca": 10.48, "N": 38.32, "O": 18.03, "Si": 30.55}, "how_its_cells_were_made": "The learned potential PET-MAD-S 1.6 cooled 6 melts of about 101 atoms (starting temperature 3500 to 4100 K) at 77 to 91 K/ps, with its pressure corrected to DFT's, to 45% of their starting temperature, and then to 300 K in a few ps. VASP, in r²SCAN+rVV10 without spin, then relaxed each glass's atoms and volume at 0 K. Springs kept the hot anions from pairing. So fast a quench leaves more disorder than a real glass has, and the composition may really crystallise or unmix.", "cell": "Number 2 of 6. One cell's values scatter about the glass's.", "atoms_in_the_cell": {"Al": 3, "Ca": 11, "N": 39, "O": 19, "Si": 31}, "structure": {"method": "A learned potential's quench, last relaxed in r²SCAN+rVV10 by our DFT code.", "cubic_cell_side_angstrom": 10.912, "positions_angstrom": {"Al": [[10.13, 8.68, 1.07], [5.28, 4.88, 3.34], [4.09, 5.79, 8.85]], "Ca": [[5.67, 0.87, 8.71], [0.36, 2.4, 1.74], [2.17, 10.19, 0.34], [8.98, 3.31, 7.15], [3.59, 6.61, 5.78], [0.38, 8.97, 8.47], [3.76, 3.22, 0.75], [1.91, 3.57, 4.79], [1.39, 10.45, 4.65], [9.24, 0.1, 10.31], [5.7, 9.49, 6.26]], "N": [[8.99, 5.38, 5.97], [4.7, 8.18, 4.25], [9.92, 0.84, 3.36], [0.38, 6.35, 7.68], [8.88, 3.31, 9.5], [8.49, 9.97, 4.37], [9.71, 10.84, 7.85], [2.89, 7.18, 2.07], [2.03, 4.5, 1.6], [6.37, 10.44, 0.05], [6.71, 2.99, 6.96], [0.82, 6.02, 3.65], [4.12, 0.34, 6.68], [2.65, 9.97, 8.87], [0.58, 4.27, 9.91], [8.87, 5.64, 3.16], [2.04, 8.18, 4.62], [4.48, 5.73, 10.77], [7.05, 0.82, 2.62], [7.38, 7.38, 4.49], [10.19, 7.8, 5.38], [2.87, 9.96, 2.67], [3.53, 5.07, 3.95], [6.62, 4.59, 4.61], [2.82, 1.42, 4.2], [10.72, 8.76, 2.89], [1.28, 0.09, 6.84], [6.6, 7.53, 10.61], [3.97, 8.46, 10.73], [8.2, 2.18, 4.79], [2.65, 4.71, 8.23], [8.68, 8.89, 9.23], [10.39, 5.05, 1.34], [10.71, 3.48, 3.74], [5.85, 6.37, 2.32], [8.83, 9.99, 1.51], [1.76, 6.43, 10.41], [5.49, 1.96, 4.62], [7.51, 5.12, 0.58]], "O": [[0.02, 2.35, 8.14], [4.69, 3.11, 8.69], [2.65, 1.72, 8.57], [7.09, 10.75, 7.56], [5.52, 3.4, 2.29], [6.58, 4.55, 9.23], [10.6, 1.91, 5.84], [9.1, 7.28, 0.65], [10.72, 1.71, 10.69], [3.56, 7.38, 8.18], [2.23, 1.34, 1.44], [8.04, 8.66, 6.68], [3.43, 2.9, 6.34], [5.12, 5.39, 7.42], [6.45, 9.03, 2.38], [4.57, 1.13, 2.04], [8.65, 6.1, 9.31], [5.3, 9.26, 8.79], [0.18, 9.39, 10.75]], "Si": [[5.88, 4.04, 7.89], [10.84, 0.96, 7.22], [3.72, 8.75, 9.03], [9.9, 2.22, 4.42], [6.07, 7.75, 3.33], [10.17, 6.43, 6.47], [3.2, 3.13, 7.97], [0.95, 5.13, 0.43], [10.5, 2.91, 9.64], [8.82, 5.76, 1.46], [8.21, 7.52, 10.01], [8.54, 8.44, 5.15], [7.92, 5.7, 4.62], [2.7, 0.26, 7.68], [5.71, 1.88, 2.89], [1.26, 5.49, 8.88], [2.42, 5.68, 2.82], [7.11, 10.28, 1.58], [5.7, 8.98, 10.45], [3.22, 8.45, 3.36], [9.63, 10.06, 3.03], [3.26, 6.95, 0.4], [8.38, 9.82, 7.84], [8.13, 0.71, 3.93], [3.11, 0.69, 2.68], [6.05, 6.15, 0.63], [4.0, 1.53, 5.45], [10.47, 5.01, 3.1], [8.04, 4.67, 9.9], [0.52, 7.68, 4.1], [6.7, 3.02, 5.29]]}}, "density": {"method": "The volume that VASP's r²SCAN+rVV10 gave after the learned potential's quench.", "known_error": "It was 4% from the measured density (root mean square) in 45 oxide glasses and dense films.", "g_per_cm3": 2.87}, "thermal_conductivity": {"method": "Calculated by the harmonic theory of Allen and Feldman, in r²SCAN+rVV10 without spin, by our plane-wave PAW DFT code. That relaxed the cell's atoms again at its volume, to 0.003 eV/Å, and found its force constants by perturbation theory, at 500 eV and Γ. They were interpolated to 4×4×4 wavevectors, with the long-ranged forces of the Born charges. A mode's diffusivity sums its couplings to the others by the heat flux, and we gave that sum's delta function a Gaussian's standard deviation of 1.5 meV, which is four spacings of the lower half of the modes. The modes have Bose–Einstein statistics, and the structure is frozen at every temperature. Anharmonicity, the long free paths of sound waves, any electrons' heat and a film's interfaces are left out.", "known_error": "It usually reads low, and it failed its check on films. For about 55 bulk oxide glasses at room temperature, it gave a median 0.8 of the measured value, and 0.65 to 1.1 for eight in ten. About a quarter of those were measured as diffusivities, which we multiplied by our own heat capacities. For 19 oxide and nitride films the median was 0.8 too, but that range was 0.5 to 1.6, and it predicted the changes between one laboratory's films no better than assuming none. In–Zn and In–Ga–Zn oxides read 0.45 to 0.75, and no oxide of Hf or Zr could be checked. Other temperatures are nearly unchecked, and the cold values can be much lower still, as Si₃N₄'s was at 100 K.", "at_300_k_w_per_m_k": 1.06, "along_x_y_and_z_at_300_k_w_per_m_k": [1.1, 1.08, 1.02], "by_temperature_w_per_m_k": {"100 K": 0.448, "150 K": 0.678, "200 K": 0.848, "250 K": 0.972, "300 K": 1.06, "400 K": 1.19, "500 K": 1.26, "600 K": 1.31}}, "dielectric_response": {"method": "Perturbation theory in r²SCAN+rVV10 by our DFT code, on a shifted 2×2×2 mesh, with the ions' part from the harmonic modes at Γ. One soft mode can dominate that part in a cell.", "known_error": "These weren't themselves checked against measurements. In 356 oxide cells both constants were a median 2% above those of a method in VASP, whose static constant erred by about 25% against measured oxides. That one was 1.6 to 1.8 times too high for five of nine films with much La or Zr, and only 0.4 to 0.6 of the four highest measured constants, those of Nb₂O₅, SrTa₂O₆, LaLuO₃ and a bismuth borate.", "electronic_dielectric_constant": 3.54, "static_dielectric_constant": 8.84, "mean_born_charges_e": {"Al": 2.68, "Ca": 2.39, "N": -2.38, "O": -2.01, "Si": 3.11}}, "run_times": ["r²SCAN+rVV10 relaxation, perturbation theory with a field and Allen–Feldman sums in our DFT code (103 atoms): 423 s on 16 vCPUs (AMD EPYC)."]}